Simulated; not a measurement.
{"formula": "Sc2AgAu2Zn3", "space_group": "P-4m2", "property": "electric field gradients and quadrupole couplings", "method": {"name": "r²SCAN", "program": "dft", "known_error": "These runs use's own PAW data, which differ from the ground state's."}, "notes": ["The gradients are for atoms at rest. Vzz is the tensor's principal value of largest size. A coupling is the size of eQVzz/h, for the isotope's tabulated quadrupole moment Q (Stone, IAEA, INDC(NDS)-0833, 2021). A site's number counts its element's sites in the structure's order.", "Spin–orbit coupling is left out, which can move the gradients at and beside Au. In our tests it moved some heavy elements' by next to nothing, and Bi's in Bi₂Se₃ by over half."], "caution": "Some of these results are doubtful; see the notes after them.", "structure": {"cell": {"a": 4.569, "c": 6.493}, "sites": [["Sc", "2g", 0, 0.5, 0.2534], ["Ag", "1a", 0, 0, 0], ["Au", "1b", 0.5, 0.5, 0], ["Au", "1d", 0, 0, 0.5], ["Zn", "1c", 0.5, 0.5, 0.5], ["Zn", "2g", 0, 0.5, 0.7438]], "relaxed_in": "r²SCAN", "starting_structure": "a calculated one from the Open Quantum Materials Database"}, "values": {"sites": {"Sc": {"Vzz_1e21_V_per_m2": -0.53, "asymmetry": 0.71, "isotope": "45Sc", "quadrupole_coupling_size_MHz": 2.83, "highest_NQR_line_MHz": 0.573}, "Ag": {"Vzz_1e21_V_per_m2": 0.03}, "Au1": {"Vzz_1e21_V_per_m2": -3.73, "asymmetry": 0.0, "Vzz_axis": "along c", "isotope": "197Au", "quadrupole_coupling_size_MHz": 49.4, "highest_NQR_line_MHz": 24.7}, "Au2": {"Vzz_1e21_V_per_m2": 2.91, "asymmetry": 0.0, "Vzz_axis": "along c", "isotope": "197Au", "quadrupole_coupling_size_MHz": 38.4, "highest_NQR_line_MHz": 19.2}, "Zn1": {"Vzz_1e21_V_per_m2": -0.1, "asymmetry": 0.0, "isotope": "67Zn", "quadrupole_coupling_size_MHz": 0.289, "highest_NQR_line_MHz": 0.087}, "Zn2": {"Vzz_1e21_V_per_m2": -0.75, "asymmetry": 0.75, "isotope": "67Zn", "quadrupole_coupling_size_MHz": 2.21, "highest_NQR_line_MHz": 0.608}}}, "ground_state": {"method": "r²SCAN", "program": "dft", "energy_above_hull_meV_per_atom": 45, "magnetic_order": "none"}, "notes_on_the_results": {"notes": ["By Löwdin's projections in the DFT code, Au1's d orbitals hold 9.65 electrons, and dxy + dx²−y² − (dxz + dyz)/2 − dz² is 0.00, with z along the axis of Vzz; Au2's d orbitals hold 9.64 electrons, and dxy + dx²−y² − (dxz + dyz)/2 − dz² is 0.00, with z along the axis of Vzz. These counts move charge from anions to cations, so they compare only between sites with like neighbours, and to about 0.03 electron. A positive imbalance makes Vzz more positive, but uneven p orbitals, which aren't counted, often outweigh it.", "The gradient at Au1 and Au2 is less sure than the known error says. Those of linear gold(I) were 11 to 38% too small, and those of square-planar gold(III) up to 1.9 mm/s off, most of all where the measured one is near zero.", "At Sc, Ag, Zn1 and Zn2, a coarser mesh of k-points may change the gradient by up to a quarter, or by 0.04 × 10²¹ V/m² where it is small.", "At Ag the asymmetry comes out as 0.00. Only Vzz is given as a value, and it shows only that the gradient is near zero, since in a metal so small a one may be mostly the k-mesh's noise."]}, "run_times": {"this_property": ["r²SCAN single point with electric field gradients (8 atoms, 2,916 k-points): 2.1 min on 4 vCPUs (Intel Xeon).", "r²SCAN single point with electric field gradients on a coarser k-mesh as a check (8 atoms, 1,372 k-points): 30 s on 4 vCPUs (Intel Xeon).", "r²SCAN single point (8 atoms, 640 k-points): 34 s on 4 vCPUs (AMD EPYC).", "Together these used 13 vCPU-minutes."]}}